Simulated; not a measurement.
{"material": "amorphous B₄₅N₄₀H₁₀C₅ at 2.497 g/cm³", "nominal_atomic_percent": {"B": 45.0, "C": 5.0, "H": 10.0, "N": 40.0}, "how_its_cells_were_made": "Learned potentials (NEPs) cooled 6 melts of about 108 atoms (starting temperature 3800 to 4000 K) at 8.3 to 35 K/ps, at the stated density. Of several coolings of each, the amorphous one of lowest energy was annealed by the learned potential PET-MAD. The amorphous ones were 6 from NEP89. VASP, in r²SCAN+rVV10 without spin, then relaxed each glass's atoms at 0 K. Springs hindered gas molecules from forming while it was hot. The density is an input. So fast a quench leaves far more dangling bonds than a real film has, and the composition may really crystallise or unmix.", "cell": "Number 5 of 6. One cell's values scatter about the glass's.", "atoms_in_the_cell": {"B": 49, "C": 6, "H": 11, "N": 44}, "structure": {"method": "A learned potential's quench, last relaxed in r²SCAN+rVV10 by our DFT code.", "cubic_cell_side_angstrom": 9.35, "positions_angstrom": {"B": [[4.62, 6.05, 6.68], [0.55, 0.6, 1.71], [0.48, 0.77, 8.37], [8.73, 5.68, 2.16], [2.36, 4.55, 8.82], [5.26, 1.97, 2.09], [7.6, 0.63, 3.24], [1.64, 6.57, 7.64], [4.86, 6.21, 9.1], [0.59, 3.06, 3.1], [7.5, 5.76, 0.02], [9.03, 2.25, 6.6], [2.89, 3.4, 3.2], [4.95, 3.47, 7.65], [6.72, 4.89, 6.68], [3.61, 2.75, 0.57], [4.81, 6.7, 4.27], [2.81, 5.07, 1.07], [0.55, 5.12, 4.12], [0.44, 8.03, 6.05], [4.4, 1.42, 6.6], [1.5, 8.4, 0.07], [7.41, 6.12, 4.41], [2.11, 2.48, 7.59], [7.15, 8.27, 0.63], [8.94, 7.4, 8.32], [4.87, 4.48, 2.97], [8.7, 3.72, 0.97], [6.28, 6.42, 2.05], [5.27, 8.48, 7.49], [5.63, 8.7, 2.8], [7.12, 3.24, 8.49], [3.3, 0.25, 1.5], [5.61, 4.22, 0.84], [1.34, 4.46, 6.4], [7.16, 7.72, 4.79], [3.05, 0.23, 8.17], [3.29, 8.65, 3.58], [1.68, 3.58, 0.92], [5.01, 1.09, 4.29], [7.77, 1.39, 0.91], [1.78, 6.66, 2.77], [7.43, 8.02, 6.39], [6.56, 2.18, 6.21], [2.43, 6.54, 5.22], [7.4, 0.49, 8.06], [3.97, 6.99, 1.93], [8.09, 3.76, 4.96], [2.36, 1.25, 3.49]], "C": [[3.85, 5.03, 9.22], [6.0, 0.95, 3.05], [0.06, 9.0, 4.91], [5.59, 7.98, 4.3], [8.14, 8.93, 4.34], [4.62, 3.69, 9.15]], "H": [[5.23, 8.6, 5.13], [3.47, 3.07, 5.97], [0.69, 0.51, 4.66], [1.75, 0.72, 6.62], [3.84, 4.43, 4.81], [2.55, 8.14, 6.53], [7.14, 4.73, 2.85], [1.38, 8.07, 4.16], [8.54, 4.65, 7.78], [3.61, 8.07, 0.02], [4.51, 7.09, 0.73]], "N": [[7.22, 0.34, 0.14], [1.83, 0.89, 7.63], [8.57, 5.12, 0.85], [4.23, 0.21, 7.41], [4.04, 8.46, 2.33], [3.48, 0.61, 4.21], [6.46, 7.88, 1.82], [2.28, 2.96, 9.0], [6.12, 5.64, 0.64], [1.88, 0.49, 2.32], [4.12, 1.52, 1.3], [7.81, 7.23, 9.19], [7.42, 5.72, 2.91], [2.25, 7.54, 3.92], [3.57, 2.62, 6.88], [7.53, 4.68, 7.97], [8.75, 7.62, 6.92], [3.97, 3.92, 3.94], [1.47, 5.29, 5.18], [8.72, 1.18, 7.61], [1.83, 7.43, 6.39], [2.66, 6.37, 1.76], [3.92, 6.3, 5.39], [7.38, 5.0, 5.34], [5.31, 4.74, 6.83], [2.93, 8.84, 0.09], [5.41, 1.58, 5.56], [9.09, 3.88, 3.99], [6.63, 8.89, 7.23], [0.94, 3.04, 6.71], [5.58, 3.56, 2.13], [7.9, 2.54, 5.72], [2.91, 3.69, 1.76], [7.78, 2.77, 0.34], [6.23, 2.52, 7.59], [8.52, 1.0, 2.17], [1.04, 7.28, 8.74], [0.6, 0.16, 0.3], [1.77, 5.17, 7.6], [4.86, 7.05, 7.76], [0.51, 6.02, 2.99], [1.83, 2.56, 3.73], [4.95, 6.03, 2.86], [0.49, 3.24, 1.69]]}}, "density": {"method": "It's an input.", "g_per_cm3": 2.5}, "pressure": {"method": "The static pressure at that density, in r²SCAN+rVV10 by our DFT code.", "known_error": "It was within 1.5 GPa of VASP's in 19 films. It depends on the quench, and isn't a prediction of a deposited film's stress.", "gpa": 0.4}, "thermal_conductivity": {"method": "Calculated by the harmonic theory of Allen and Feldman, in r²SCAN+rVV10 without spin, by our plane-wave PAW DFT code. That relaxed the cell's atoms again at its volume, to 0.003 eV/Å, and found its force constants by perturbation theory, at 500 eV and the k-point (¼, ¼, ¼). They were interpolated to 4×4×4 wavevectors, with the long-ranged forces of the Born charges. A mode's diffusivity sums its couplings to the others by the heat flux, and we gave that sum's delta function a Gaussian's standard deviation of 2.3 meV, which is four spacings of the lower half of the modes. The modes have Bose–Einstein statistics, and the structure is frozen at every temperature. Anharmonicity, the long free paths of sound waves, any electrons' heat and a film's interfaces are left out.", "known_error": "It failed its check, and can read far too low. For 17 films of silicon nitride, silicon and carbon at room temperature, it gave a median 0.7 of the measured value, and 0.4 to 1.0 for eight in ten. It told them apart no better than one constant does. Hydrogenated silicon came out at a third of the measured value, and a bulk diamond-like carbon at under a tenth. Three carbon films read 0.8 to 1.5 at room temperature, and 0.4 to 0.9 at 100 K.", "cautions": ["Some of these results are doubtful; see the notes after them."], "at_300_k_w_per_m_k": 1.67, "along_x_y_and_z_at_300_k_w_per_m_k": [1.73, 1.64, 1.63], "by_temperature_w_per_m_k": {"100 K": 0.445, "150 K": 0.787, "200 K": 1.12, "250 K": 1.42, "300 K": 1.67, "400 K": 2.04, "500 K": 2.3, "600 K": 2.47}, "notes_on_the_results": {"cautions": ["In this cell, halving or doubling the Gaussian changes the value at 100 K by 23%."]}}, "dielectric_response": {"method": "Perturbation theory in r²SCAN+rVV10 by our DFT code, on a shifted 2×2×2 mesh, with the ions' part from the harmonic modes at Γ. One soft mode can dominate that part in a cell.", "known_error": "These weren't checked against measurements, and defect levels in a quenched cell's gap can inflate them. In 16 cells the electronic constant was a median 7% above that of a method in VASP, and the static one 11%.", "electronic_dielectric_constant": 4.88, "static_dielectric_constant": 8.68, "mean_born_charges_e": {"B": 2.04, "C": -1.31, "H": 0.27, "N": -2.16}}, "run_times": ["r²SCAN+rVV10 relaxation, perturbation theory with a field and Allen–Feldman sums in our DFT code (110 atoms): 467 s on 16 vCPUs (AMD EPYC)."]}